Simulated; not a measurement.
{"material": "amorphous SiO₂/largely crystalline HfO₂ with an oxide layer of 75% Be and 25% Ga", "family": "dipole layers between amorphous silica and largely crystalline hafnia", "design": {"dopant": "Ga", "codopant": "Be", "share": 75}, "added_cations_1e14_per_cm2": {"Be": 5.44, "Ga": 1.81}, "method": "Learned potentials made this structure. NEP89 quenched the two films, and PET-MAD relaxed them, and then, with every mass set to 25 u, melted the middle of the stack at 5000 K, held it at 3200 K for 4.5 ps, cooled it to 1400 K in 9 ps and then to 100 K, and relaxed it. r²SCAN at 500 eV (PAW, Γ point, dipole correction) then relaxed it for up to 12 steps, towards 0.12 eV/Å. Atoms tagged 0 stayed where the potentials put them, and those tagged 2 moved as one body. The undoped stacks' and crystalline oxides' values were calculated beforehand in the DFT code, with the same PAW files. A threshold shift is the vacuum step of a blank, which is the same stack with a layer of HfO₂, less this stack's.", "check_against_measurements": "This method missed its check: for six elements, differences between mean shifts were 0.32 V off, where 0.25 was allowed and predicting no change gives 0.44. That supports a large change's direction, and not its size. The other quantities are unchecked. No measured shift was compared for Be. No measured shift was compared for Ga.", "limits": "There is no silicon channel, gate metal or fixed charge, and the layer was put at the interface by hand. The potentials have no explicit long-range electrostatics. PET-MAD's energies favour large dipoles more than r²SCAN's do, so it probably exaggerates differences between layers. The slab's free faces can set its gap. The melt's height is fixed by an assumed volume for each oxide, which the added thickness mostly repeats.", "note": "This is one small glass. Its step scatters from glass to glass by 0.6 to 1.2 V, depending on the layer, so only the mean of many is a prediction. A state's shares are as the DFT code divides it among the atoms, and another division would give other shares.", "zero_of_the_shifts": "The blank only adds HfO₂ to HfO₂, which should shift nothing, yet its vacuum step lies 0.26 ± 0.05 V from that of the stack with no layer, for an unknown cause. So the zero of these shifts is unsure by about that much, and those from the blank were mostly more negative than the measured ones.", "threshold_shift_of_all_cells_V": {"mean": 0.144, "standard_error": 0.078, "cells": 127, "mean_from_the_stack_with_no_layer": 0.412}, "r2SCAN": {"vacuum_step_hafnia_less_silica_eV": -2.062, "slab_gap_eV": 3.991, "highest_filled_state_shares": {"O": 0.95, "Si": 0.03, "Hf": 0.0, "Ga": 0.0, "Be": 0.02}, "lowest_empty_state_shares": {"O": 0.41, "Si": 0.0, "Hf": 0.57, "Ga": 0.01, "Be": 0.0}, "threshold_shift_V": 0.221, "largest_force_left_eV_per_angstrom": 0.069, "dopants": {"Be": {"effective_coordination_number": 3.02, "oxygen_bond_angstrom": 1.569, "share_of_its_oxygens_on_Si": 0.35, "share_of_its_oxygens_on_Hf": 0.71}, "Ga": {"effective_coordination_number": 3.69, "oxygen_bond_angstrom": 1.858, "share_of_its_oxygens_on_Si": 0.38, "share_of_its_oxygens_on_Hf": 0.88}}, "Si_O_Si_bridges": 40, "oxygens_on_one_Si": 16, "O_O_bonds": 0}, "structure_from_the_learned_potentials": {"cell_angstrom": [10.5, 10.5, 28.0], "elements": "O Si O Si O O Si Si O Si O Si O O O O Si O O O O Si Si O O O Si O O O O O Si O O O O Si O O O O Si O O Si Si Si O O O Si O O Si O O O O O O Si Si O O O O O Si Si Si Si O Hf O O Hf O O O Hf Hf O O O Hf O Hf O Hf O O Hf O O O O Hf O O O O O Hf Hf O O Hf Hf O O Hf Hf O Hf O O Hf O O O O O O O O Hf O Hf O Hf O O O O O O Hf O O O Hf Hf Hf Ga O O Be O Be Ga Be Be O O O Be Be O O O", "tags": "00111000011111000101011110011001010101110110101111110011011000000000001111222222211212111121222212111111212122222222212111122221112212121111211111111111111111111", "positions_angstrom": [[10.264, 2.8, 5.421], [2.263, 7.018, 6.966], [6.418, 8.4, 12.234], [0.724, 0.352, 12.659], [3.939, 6.733, 10.776], [3.798, 2.827, 8.21], [10.419, 5.594, 7.461], [8.931, 3.667, 5.93], [3.517, 6.931, 5.962], [6.652, 7.337, 13.432], [6.184, 2.225, 9.236], [4.618, 2.717, 9.594], [0.196, 6.891, 12.51], [6.507, 0.015, 10.849], [2.628, 7.058, 8.546], [5.298, 7.05, 7.786], [6.586, 6.3, 8.379], [1.948, 10.027, 13.336], [7.691, 7.498, 8.444], [8.7, 6.505, 10.549], [1.378, 5.684, 6.782], [3.478, 10.295, 13.816], [6.019, 9.953, 12.3], [7.633, 4.057, 11.011], [0.662, 0.166, 11.05], [4.754, 1.205, 6.269], [3.985, 2.627, 6.606], [8.699, 2.276, 12.563], [3.754, 1.326, 14.318], [5.816, 10.239, 8.24], [1.142, 0.468, 6.051], [4.427, 10.042, 12.526], [9.658, 3.0, 8.491], [7.968, 7.873, 14.205], [2.437, 2.69, 6.058], [2.295, 5.251, 17.175], [10.167, 6.987, 8.238], [7.455, 5.633, 11.094], [4.43, 3.998, 10.495], [5.675, 0.945, 16.924], [7.506, 3.908, 5.144], [1.752, 8.391, 10.527], [5.751, 0.673, 9.591], [3.308, 9.922, 7.361], [10.088, 4.34, 11.625], [5.055, 7.336, 6.199], [0.69, 9.472, 9.961], [9.068, 7.501, 9.31], [6.254, 5.863, 9.941], [9.286, 2.415, 9.937], [9.656, 8.861, 9.917], [0.705, 5.438, 12.02], [1.452, 8.335, 6.458], [1.031, 9.946, 8.458], [2.494, 6.991, 10.163], [4.255, 1.178, 10.119], [5.306, 8.948, 5.976], [6.976, 5.976, 12.574], [6.759, 0.194, 13.556], [5.923, 6.235, 5.334], [10.247, 4.506, 8.643], [1.723, 9.815, 7.036], [6.281, 4.722, 5.905], [6.855, 5.044, 7.394], [4.933, 3.802, 5.977], [8.547, 2.899, 7.313], [9.44, 5.187, 6.24], [0.447, 2.175, 7.906], [0.943, 2.064, 6.337], [4.836, 10.209, 6.934], [6.486, 3.806, 15.904], [8.983, 3.226, 11.308], [3.84, 2.529, 18.372], [3.961, 7.486, 15.674], [0.61, 6.419, 22.793], [0.605, 8.861, 22.854], [9.359, 2.473, 22.432], [2.355, 6.468, 20.834], [4.105, 6.418, 22.791], [2.356, 1.221, 20.85], [2.356, 7.714, 22.423], [2.438, 1.138, 18.721], [9.848, 4.654, 16.747], [9.356, 9.193, 21.041], [1.69, 0.517, 16.924], [5.858, 2.473, 22.432], [8.115, 2.455, 18.577], [6.101, 1.766, 18.59], [1.401, 4.625, 13.308], [0.663, 9.111, 17.327], [5.853, 6.472, 20.834], [6.942, 2.44, 15.07], [0.609, 5.056, 21.316], [2.356, 3.939, 21.035], [7.607, 8.861, 22.856], [0.607, 3.618, 22.851], [7.433, 0.073, 19.195], [9.356, 7.717, 22.425], [2.505, 6.563, 14.835], [2.46, 8.062, 17.287], [5.028, 6.186, 17.027], [9.502, 1.416, 15.74], [6.159, 3.594, 17.541], [9.413, 4.157, 18.584], [4.107, 10.308, 21.332], [0.32, 7.634, 18.748], [9.359, 6.469, 20.837], [2.266, 6.648, 18.748], [7.608, 10.309, 21.335], [5.858, 3.944, 21.037], [7.608, 1.176, 22.809], [2.357, 2.471, 22.432], [0.607, 10.308, 21.333], [9.36, 3.939, 21.033], [7.61, 5.055, 21.314], [0.61, 1.174, 22.809], [4.105, 8.859, 22.853], [9.341, 0.862, 18.712], [4.108, 1.173, 22.808], [9.83, 10.169, 13.315], [4.057, 5.213, 19.23], [0.696, 10.454, 19.234], [0.568, 5.09, 19.278], [5.858, 9.197, 21.045], [7.61, 3.618, 22.847], [5.857, 1.225, 20.85], [5.856, 7.715, 22.423], [4.002, 10.433, 19.115], [1.153, 5.265, 15.376], [5.411, 7.118, 14.395], [4.106, 5.055, 21.316], [2.356, 9.194, 21.042], [7.753, 5.178, 19.194], [9.358, 1.22, 20.851], [7.952, 7.756, 18.927], [7.605, 6.421, 22.787], [5.989, 8.737, 17.906], [9.883, 7.998, 13.924], [0.284, 2.381, 18.196], [4.134, 7.73, 19.169], [4.106, 3.616, 22.848], [8.433, 1.152, 14.085], [6.009, 6.846, 18.733], [4.095, 4.342, 17.436], [0.6, 1.97, 16.328], [7.433, 5.027, 15.625], [9.906, 6.098, 14.837], [7.583, 9.147, 18.266], [1.574, 5.737, 10.692], [1.389, 3.097, 13.713], [5.177, 1.668, 15.316], [9.373, 7.348, 19.423], [4.68, 5.476, 10.504], [1.45, 3.215, 15.308], [9.155, 9.726, 17.604], [4.856, 3.688, 15.527], [4.629, 9.072, 18.6], [8.9, 5.331, 15.706], [0.859, 1.883, 13.057], [3.832, 9.341, 15.061], [0.26, 8.553, 15.554]]}, "structure_after_r2SCAN": {"cell_angstrom": [10.5, 10.5, 28.0], "elements": "O Si O Si O O Si Si O Si O Si O O O O Si O O O O Si Si O O O Si O O O O O Si O O O O Si O O O O Si O O Si Si Si O O O Si O O Si O O O O O O Si Si O O O O O Si Si Si Si O Hf O O Hf O O O Hf Hf O O O Hf O Hf O Hf O O Hf O O O O Hf O O O O O Hf Hf O O Hf Hf O O Hf Hf O Hf O O Hf O O O O O O O O Hf O Hf O Hf O O O O O O Hf O O O Hf Hf Hf Ga O O Be O Be Ga Be Be O O O Be Be O O O", "tags": "00111000011111000101011110011001010101110110101111110011011000000000001111222222211212111121222212111111212122222222212111122221112212121111211111111111111111111", "positions_angstrom": [[10.264, 2.8, 5.421], [2.263, 7.018, 6.966], [6.708, 8.348, 12.148], [0.882, 0.278, 12.624], [3.976, 6.73, 10.765], [3.798, 2.827, 8.21], [10.419, 5.594, 7.461], [8.931, 3.667, 5.93], [3.517, 6.931, 5.962], [6.868, 7.298, 13.377], [6.203, 2.226, 9.209], [4.64, 2.707, 9.583], [0.332, 6.774, 12.506], [6.611, 0.022, 10.809], [2.628, 7.058, 8.546], [5.298, 7.05, 7.786], [6.586, 6.3, 8.379], [2.141, 9.969, 13.24], [7.691, 7.498, 8.444], [8.755, 6.448, 10.511], [1.378, 5.684, 6.782], [3.666, 10.188, 13.757], [6.219, 9.878, 12.249], [7.692, 3.999, 10.995], [0.753, 0.144, 11.022], [4.754, 1.205, 6.269], [3.985, 2.627, 6.606], [8.801, 2.195, 12.542], [3.984, 1.22, 14.233], [5.816, 10.239, 8.24], [1.142, 0.468, 6.051], [4.629, 9.869, 12.496], [9.658, 3.0, 8.491], [8.181, 7.792, 14.18], [2.437, 2.69, 6.058], [2.543, 5.143, 17.119], [10.167, 6.987, 8.238], [7.517, 5.576, 11.059], [4.462, 3.99, 10.488], [5.893, 0.846, 16.849], [7.506, 3.908, 5.144], [1.732, 8.325, 10.528], [5.791, 0.674, 9.586], [3.308, 9.922, 7.361], [10.163, 4.262, 11.625], [5.055, 7.336, 6.199], [0.707, 9.438, 9.948], [9.072, 7.499, 9.304], [6.288, 5.832, 9.942], [9.321, 2.369, 9.924], [9.664, 8.853, 9.929], [0.817, 5.326, 11.986], [1.452, 8.335, 6.458], [1.031, 9.946, 8.458], [2.524, 6.954, 10.154], [4.303, 1.172, 10.139], [5.306, 8.948, 5.976], [7.099, 5.904, 12.56], [6.941, 0.104, 13.53], [5.923, 6.235, 5.334], [10.247, 4.506, 8.643], [1.723, 9.815, 7.036], [6.281, 4.722, 5.905], [6.855, 5.044, 7.394], [4.933, 3.802, 5.977], [8.547, 2.899, 7.313], [9.44, 5.187, 6.24], [0.447, 2.175, 7.906], [0.943, 2.064, 6.337], [4.836, 10.209, 6.934], [6.725, 3.698, 15.831], [9.04, 3.168, 11.299], [4.088, 2.436, 18.324], [4.18, 7.402, 15.631], [0.865, 6.324, 22.727], [0.86, 8.765, 22.788], [9.615, 2.378, 22.366], [2.611, 6.373, 20.768], [4.361, 6.322, 22.725], [2.612, 1.125, 20.784], [2.611, 7.619, 22.357], [2.702, 1.035, 18.654], [10.063, 4.477, 16.68], [9.612, 9.098, 20.975], [1.936, 0.417, 16.87], [6.114, 2.377, 22.366], [8.351, 2.339, 18.525], [6.339, 1.654, 18.509], [1.544, 4.517, 13.258], [0.922, 9.008, 17.272], [6.109, 6.377, 20.767], [7.184, 2.325, 15.028], [0.864, 4.96, 21.25], [2.612, 3.843, 20.969], [7.863, 8.766, 22.79], [0.863, 3.522, 22.785], [7.678, -0.044, 19.13], [9.612, 7.621, 22.358], [2.763, 6.435, 14.773], [2.703, 7.951, 17.244], [5.276, 6.08, 16.954], [9.719, 1.306, 15.712], [6.408, 3.492, 17.47], [9.658, 4.034, 18.524], [4.362, 10.212, 21.266], [0.566, 7.521, 18.691], [9.615, 6.373, 20.771], [2.515, 6.537, 18.688], [7.864, 10.213, 21.268], [6.114, 3.848, 20.971], [7.864, 1.08, 22.743], [2.613, 2.375, 22.366], [0.862, 10.212, 21.267], [9.616, 3.843, 20.967], [7.866, 4.96, 21.248], [0.866, 1.078, 22.743], [4.36, 8.764, 22.786], [9.586, 0.752, 18.633], [4.364, 1.078, 22.742], [10.011, 10.064, 13.285], [4.332, 5.106, 19.158], [0.951, 10.352, 19.17], [0.82, 4.977, 19.214], [6.114, 9.102, 20.979], [7.866, 3.522, 22.781], [6.113, 1.129, 20.784], [6.112, 7.62, 22.357], [4.271, 10.329, 19.052], [1.398, 5.168, 15.321], [5.614, 7.138, 14.328], [4.362, 4.959, 21.25], [2.611, 9.098, 20.975], [8.001, 5.072, 19.127], [9.613, 1.124, 20.785], [8.202, 7.656, 18.892], [7.861, 6.325, 22.721], [6.245, 8.633, 17.843], [10.091, 7.919, 13.905], [0.521, 2.272, 18.143], [4.391, 7.632, 19.117], [4.362, 3.521, 22.782], [8.642, 1.04, 14.05], [6.257, 6.74, 18.666], [4.34, 4.237, 17.363], [0.829, 1.861, 16.266], [7.674, 4.917, 15.53], [10.155, 6.067, 14.897], [7.831, 9.04, 18.221], [1.658, 5.645, 10.648], [1.56, 2.999, 13.693], [5.421, 1.549, 15.217], [9.623, 7.237, 19.358], [4.714, 5.464, 10.506], [1.706, 3.112, 15.276], [9.402, 9.603, 17.55], [5.094, 3.584, 15.453], [4.897, 8.968, 18.551], [9.139, 5.218, 15.674], [0.961, 1.798, 13.078], [3.953, 9.252, 15.03], [0.549, 8.515, 15.479]]}, "run_times": ["melt and quench of 2 cells with the learned potential PET-MAD, 64 runs (161 atoms): 1,880 to 5,848 s each on 4 vCPUs (AMD EPYC, Intel Xeon).", "r²SCAN relaxation, 127 runs (161 atoms): 128 to 845 s each on 16 vCPUs (AMD EPYC, Intel Xeon).", "HSE06 single point, 4 runs (161 atoms): 317 to 617 s each on 16 vCPUs (AMD EPYC)."]}